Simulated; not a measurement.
{"formula": "GeS", "space_group": "Pnma", "property": "the band gap in LAK, TASK, mTASK or HLE17, semilocal stand-ins for a hybrid", "method": {"name": "a meta-GGA made for gaps, starting from the crystal as relaxed in r²SCAN+rVV10", "program": "VASP 6.6.1", "settings": {"functional": "LAK"}, "run_in": "LAK", "in_general": "Each meta-GGA is self-consistent on the ground state's structure and magnetic order, without spin–orbit coupling. In our tests against measured gaps, mean errors for s–p semiconductors and wide-gap insulators were: TASK +0.1 and −0.5 eV, mTASK +0.4 and +0.5, LAK −0.2 and −2.4, HLE17 −0.3 and −1.7, and r²SCAN −0.6 and −2.5. All were low for oxides with empty d shells, and TASK averaged −0.7 in oxides and fluorides. VASP gives the levels, and our own scripts find the band edges. Any check in GPAW calls Libxc through a wrapper of our own for LAK and HLE17, and makes some of its PAW files afresh."}, "values": {"band_gap_in_LAK_in_eV": 1.51, "excess_of_the_least_direct_gap_over_the_band_gap_in_LAK_in_eV": 0}, "structure": {"cell": {"a": 10.574, "b": 3.604, "c": 4.424}, "sites": [["Ge", "4c", 0.1244, 0.25, 0.1302], ["S", "4c", 0.3476, 0.25, 0.9902]], "relaxed_in": "r²SCAN+rVV10", "starting_structure": "a measured one from the Crystallography Open Database"}, "notes_on_the_results": {"notes": ["Band gap in LAK, by VASP, on the structure that r²SCAN+rVV10 gave: 1.51 eV, direct, at Γ.", "Band gap in r²SCAN+rVV10 itself, by our DFT code in the ground state: 1.29 eV, direct, at Γ."]}, "run_times": {"this_calculation": ["VASP, LAK ground state and band-edge search (8 atoms, 60 k-points): 1.7 min on 16 vCPUs (AMD EPYC)."]}}